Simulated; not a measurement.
{"formula": "Tb2Cu(SO4)2(TeO3)2", "space_group": "P-1", "property": "magnetic ground state among collinear orders", "method": {"name": "r²SCAN", "program": "our DFT code", "known_error": "On insulators without a U in our tests, it told rightly whether a magnet has a net moment or is an antiferromagnet in 124 of 135, missed measured ordered moments by 0.4 μB on average, and gave an order to 9 of 22 that really have none. Its competing phases and elements may have used one too. Put on one zero, their energies agreed within 0.13 meV per atom in nine of ten, but about one magnetic run in fifty ended in another state."}, "notes": ["The moments are spins alone, and a site's is that within a sphere whose radius is about 0.4 of its atom's shortest bond.", "A label such as O4 counts that element's sites, in the structure's order.", "The values with spin–orbit coupling rest on a further run, with no atom moved and the spins started along c. All the others leave it out. That run, and the one without it on the same k-points, are VASP's in r²SCAN, since our DFT code can't add it with our PAW files that hold 4f electrons in the core. VASP's hold them there too.", "Tb is calculated as trivalent, with its 4f electrons held in the core, so their moment and levels are left out. Its PAW file is pslibrary's, regenerated with an added f projector that was set by agreement with VASP.", "Tb's filled 4f level can really lie above the anions' bands, and narrow the gap greatly.", "The ground state's values with spin–orbit coupling are our DFT code's without it, plus the changes that VASP finds in r²SCAN, since our DFT code can't add it with our PAW files that hold 4f electrons in the core."], "caution": "Some of these results are doubtful; see the notes after them.", "structure": {"cell": {"a": 5.171, "b": 7.857, "c": 8.146, "alpha": 62.33, "beta": 74.11, "gamma": 85.34}, "sites": [["Tb", "2i", 0.0662, 0.2498, 0.5208], ["Cu", "1a", 0, 0, 0], ["Te", "2i", 0.4924, 0.7281, 0.1522], ["S", "2i", 0.2565, 0.7456, 0.7512], ["O", "2i", 0.1403, 0.7433, 0.9369], ["O", "2i", 0.1488, 0.5835, 0.7396], ["O", "2i", 0.1766, 0.9202, 0.5941], ["O", "2i", 0.2527, 0.9276, 0.1558], ["O", "2i", 0.2552, 0.5597, 0.3878], ["O", "2i", 0.2709, 0.1861, 0.7578], ["O", "2i", 0.4481, 0.2597, 0.2858]], "relaxed_in": "r²SCAN", "starting_structure": "a measured one from the Crystallography Open Database"}, "values": {"magnetic_order_without_4f_moments": "antiferromagnetic", "kind_of_order_is_decided_in_this_method": true, "net_moment_without_4f_moments_μB_per_formula_unit": 0.0, "site_moments_without_4f_moments_μB": {"Cu": [0.69, -0.69], "O4": [0.07, -0.07], "O6": [0.06, -0.06]}, "with_spin_orbit": {"sizes_of_spin_moments_without_4f_moments_μB": {"Cu": 0.68}}, "without_it_on_the_same_k_points": {"sizes_of_spin_moments_without_4f_moments_μB": {"Cu": 0.69}}, "list_of_orders": [{"order": "the ground state's order (spins opposed in all of the Cu–Cu pairs at 5.17 Å, none at 7.86 Å and none at 8.15 Å)", "energy_meV_per_magnetic_atom": -3.0}, {"order": "spins opposed in all of the Cu–Cu pairs at 5.17 Å, all at 7.86 Å and all at 8.15 Å", "energy_meV_per_magnetic_atom": -3.0}, {"order": "spins opposed in all of the Cu–Cu pairs at 5.17 Å, all at 7.86 Å and none at 8.15 Å", "energy_meV_per_magnetic_atom": -3.0}, {"order": "spins opposed in all of the Cu–Cu pairs at 5.17 Å, none at 7.86 Å and all at 8.15 Å", "energy_meV_per_magnetic_atom": -3.0}, {"order": "parallel spins", "energy_meV_per_magnetic_atom": 0}]}, "ground_state": {"method": "r²SCAN", "program": "our DFT code", "energy_above_hull_meV_per_atom": 0}, "notes_on_the_results": {"notes": ["By their coarse meshes of k-points, the list's energies can be several meV off.", "Spins are opposed in all of the Cu–Cu pairs at 5.17 Å. The spins form alternating (100) layers, 5.0 Å apart.", "This is the lowest state found from nine collinear starts. The list's distances and energies, per Cu, are from rougher runs with fewer k-points, on the structure relaxed from parallel spins. With the full k-points, and relaxed only where that promised a gain, this state lies 3.0 meV per Cu below parallel spins. Relaxing this order promised next to no gain, so its structure is the one to which the parallel start relaxed. The list leaves out further states, from 0.0 up.", "Without a U, the gap in r²SCAN of a compound with moments on an open d shell can be several times too narrow."]}}